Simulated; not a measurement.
{"formula": "CuAuGa2Te4", "space_group": "I-4", "property": "orbital make-up of the electronic states", "method": {"name": "r²SCAN+rVV10, with Löwdin's projections of the states", "program": "our DFT code", "known_error": "In our tests on 61 crystals, our DFT code and VASP agreed within 0.05 eV on a centre and 1 point on a share nine times in ten, but another choice of orbitals often changes a share by 10 to 60% of itself, and typically moves a centre by 0.1 eV, or by 0.3 for an early metal's d and 0.7 for a metal's p."}, "notes": ["Our DFT code projects the states on free atoms' orbitals, made orthogonal by Löwdin's method, and our own script averages over energy, so counts and shares are approximate.", "A shell's centre is the mean energy of the middle 80% of its filled states, over all its element's atoms, and its marks are the means around their 10% and 90% points. Its count includes its share of the bonds, so a formally empty shell has one too.", "Energies are from the valence-band top, and states are counted down to −12 eV, or −17 for Ga 4s, Ga 4p, Te 5s and Te 5p. A shell may have gaps between its marks, so its centre is a mean and needn't be a level. Weight in a distant band can pull a mark far out, and the centre too.", "The shares of the highest filled and the lowest empty state are means over any states that are degenerate with them. Those within 0.3 eV can differ, since a flatter band nearby can outweigh that state.", "The rest of the states lies in shells that aren't named, such as most elements' outer s, or in no orbital, as between the atoms. Most metals' empty p shells aren't projected on, so their neighbours' counts and shares take in part of that weight.", "These states are calculated without spin–orbit coupling, which would split Au 5d and Te 5p, and could mix or swap the make-up of the band edges.", "The remaining notes are on the crystal's structure and ground state.", "The ground state's two gaps alone don't show whether spin–orbit coupling has inverted the bands.", "r²SCAN+rVV10 puts Cu's and Ag's filled d levels too high, so such a compound's gap is typically 0.6 to 1.1 eV too narrow, and can close.", "With spin–orbit coupling a gap in r²SCAN+rVV10 is usually too narrow, unless the bands are inverted, so it needn't be nearer the real one than the gap without."], "caution": "Some of these results are doubtful; see the notes after them.", "values": {"filled_shells": {"Cu 3d": {"electrons_per_atom": 9.8, "centre_eV": -2.43, "lower_mark_eV": -3.6, "upper_mark_eV": -1.3}, "Au 5d": {"electrons_per_atom": 9.8, "centre_eV": -4.06, "lower_mark_eV": -5.1, "upper_mark_eV": -1.8}, "Ga 4s": {"electrons_per_atom": 1.2, "centre_eV": -7.5, "lower_mark_eV": -12.5, "upper_mark_eV": -3.7}, "Ga 4p": {"electrons_per_atom": 1.9, "centre_eV": null, "lower_mark_eV": null, "upper_mark_eV": -1.7}, "Te 5s": {"electrons_per_atom": 1.7, "centre_eV": -11.92, "lower_mark_eV": -12.8, "upper_mark_eV": -7.5}, "Te 5p": {"electrons_per_atom": 4.4, "centre_eV": -3.45, "lower_mark_eV": -6.2, "upper_mark_eV": -0.9}}, "shares_within_0.3_eV_of_the_valence_band_top_percent": {"Te 5p": 67, "Cu 3d": 15, "Au 5d": 10, "Ga 4p": 3, "Te 5s": 1, "the rest": 4}, "shares_within_0.3_eV_of_the_conduction_band_bottom_percent": {"Ga 4s": 31, "Te 5p": 24, "Te 5s": 22, "Cu 3d": 1, "Au 5d": 1, "the rest": 20}, "shares_of_the_highest_filled_state_percent": {"Te 5p": 69, "Cu 3d": 16, "Au 5d": 9, "Ga 4p": 2, "the rest": 3}, "shares_of_the_lowest_empty_state_percent": {"Ga 4s": 35, "Te 5s": 28, "Te 5p": 14, "the rest": 23}}, "structure": {"cell": {"a": 6.107, "c": 12.09}, "sites": [["Cu", "2a", 0, 0, 0], ["Au", "2c", 0, 0.5, 0.25], ["Ga", "2b", 0, 0, 0.5], ["Ga", "2d", 0, 0.5, 0.75], ["Te", "8g", 0.2388, 0.2494, 0.8797]], "relaxed_in": "r²SCAN+rVV10", "starting_structure": "a calculated one from the Open Quantum Materials Database"}, "ground_state": {"method": "r²SCAN+rVV10", "program": "our DFT code", "energy_above_hull_meV_per_atom": 22, "magnetic_order": "none"}, "notes_on_the_results": {"notes": ["Part of Ga 4p lies far down, among the s bands, which pull its lower mark down to −12.0 eV, and can pull its centre too, which comes out at −5.29 eV, so neither is given as a value.", "At the conduction-band bottom the band is so light that few k-points lie near it, so the shares within 0.3 eV of it may be off by 10 points."]}, "run_times": {"this_property": ["Our DFT code, r²SCAN+rVV10 single point with density of states (8 atoms, 6×6×6 k-mesh, 10×10×10 k-mesh for the density of states): 36 s on 16 vCPUs (AMD EPYC)."]}}